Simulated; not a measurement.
{"formula": "Li3Mg2NpS6", "space_group": "C2/m", "property": "Bader charges", "method": {"name": "r²SCAN, with Bader's analysis of the density", "program": "our DFT code", "known_error": "In our tests on over 100 crystals, our DFT code's and VASP's mean charges of an element differed by 0.01 e in the median, and by about 0.3 e at most, in perchlorates, where our DFT code's match a calculation with all the electrons."}, "notes": ["A Bader charge is not an oxidation state: in a salt it's usually smaller, and in an alloy it also counts how the atoms share the space.", "Our own script averages the atoms' charges, and gives any maximum of the density on a bond between two like atoms of a non-metal or metalloid to those atoms.", "The values leave out spin–orbit coupling.", "The remaining notes are on the crystal's structure and ground state.", "A partly filled 5f shell has several states in r²SCAN, and a calculation can end in one that is up to 0.1 eV per atom above the lowest, with another gap and another ranking of the magnetic orders.", "The ground state's moments on neptunium are the spins alone, without the orbital moments that spin–orbit coupling brings. The real moments on neptunium, and their order, may be quite different, or they may vanish.", "r²SCAN puts the filled 5f levels of neptunium too high and the empty ones too low, so the real gap may be much wider than r²SCAN's.", "r²SCAN can choose the wrong magnetic order, or give one to a crystal that really has none."], "values": {"mean_charges_e": {"Li": 0.91, "Mg": 1.71, "Np": 2.05, "S": -1.36}, "mean_basin_volumes_Å3": {"Li": 3.7, "Mg": 5.7, "Np": 17.4, "S": 30.0}}, "structure": {"cell": {"a": 6.436, "b": 11.15, "c": 6.501, "beta": 109.23}, "sites": [["Li", "2a", 0, 0, 0], ["Li", "4g", 0, 0.3352, 0], ["Mg", "4h", 0, 0.167, 0.5], ["Np", "2d", 0, 0.5, 0.5], ["S", "4i", 0.248, 0, 0.7419], ["S", "8j", 0.2471, 0.3337, 0.7439]], "relaxed_in": "r²SCAN", "starting_structure": "a calculated one from the Alexandria database"}, "ground_state": {"method": "r²SCAN", "program": "our DFT code", "energy_above_hull_meV_per_atom": 22, "magnetic_order": "antiferromagnetic"}, "run_times": {"this_property": ["Our DFT code, r²SCAN single point with Bader charges (24 atoms, 96 k-points, spin-polarised): 20 s on 16 vCPUs (AMD EPYC)."]}}